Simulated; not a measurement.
{"formula": "TiAl3", "space_group": "I4/mmm", "property": "a calculation that gave no result", "of": {"calculation": "a core-hole calculation", "settings": {"element": "Ti", "functional": "hse06"}}, "method": {"name": "a core-hole calculation in HSE06, for the crystal as relaxed in r²SCAN", "program": "dft"}, "caution": "The crystal's structure or ground state is in some doubt; see the notes after the results.", "structure": {"cell": {"a": 3.824, "c": 8.562}, "sites": [["Ti", "2a", 0, 0, 0], ["Al", "2b", 0, 0, 0.5], ["Al", "4d", 0, 0.5, 0.25]], "relaxed_in": "r²SCAN", "starting_structure": "a calculated one from the Materials Project"}, "ground_state": {"method": "r²SCAN", "program": "dft", "energy_above_hull_meV_per_atom": 9, "magnetic_order": "none"}, "notes_on_the_results": {"notes": ["The DFT code gave no binding energy, since with the hole the supercell's moments or occupations changed by more than it allows for a hole.", "The remaining notes are on the crystal's structure and ground state.", "The crystal lies 9 meV per atom above another structure of this formula, in space group I4/mmm too but with its atoms arranged differently."]}, "run_times": {"this_calculation": ["HSE06 single point (4 atoms, 432 k-points): 25 s on 16 vCPUs (AMD EPYC).", "HSE06 ΔSCF core-level binding energy from a ground state and a spin-polarised core-hole run, with its final state rejected (36 atoms, 45 k-points): 12 min on 16 vCPUs (AMD EPYC).", "Together these used 3.4 vCPU-hours."]}}